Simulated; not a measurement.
{"formula": "Ba2NpTiS6", "space_group": "Fm-3m", "property": "relaxed structure and formation energy", "method": {"name": "r²SCAN+rVV10", "program": "dft", "known_error": "On compounds of Pa to Cm in our tests, with or without rVV10, it missed over 50 measured formation enthalpies by 0.07 to 0.08 eV per atom and 147 volumes by 2.2% on average."}, "notes": ["A learned potential took the relaxation's first steps, and DFT finished it. No distortion of lower symmetry was looked for, except any that an order of spins or orbitals brings, so the crystal may be unstable against one.", "The values with spin–orbit coupling rest on a further run, with no atom moved and the spins started along c. All the others leave it out. With Pa to Cm we haven't tested the coupling's effect on the formation energy against measurement, and it can differ much between functionals and between programs.", "The hull is built from a list of measured and predicted phases of these elements, in the same method. Most of those were relaxed by a learned potential and then loosely by DFT, which in a few left the potential's cell as it was.", "In our tests the cohesive energies of 22 transition metals missed by 0.4 eV per atom on average, and a compound carries its elements' errors in proportion.", "In our tests the cohesive energies of Th to Cm missed by up to 1 eV per atom.", "The formation energy is relative to bcc Ba, α-Np, ω-Ti (lower in r²SCAN+rVV10 than its usual form) and orthorhombic S₈.", "Our list of phases has no other structure of this formula, so none was compared.", "A partly filled 5f shell has several states in r²SCAN, and a calculation can end in one that is up to 0.1 eV per atom above the lowest, with another gap and another ranking of the magnetic orders.", "The moments on neptunium are the spins alone, without the orbital moment, which opposes the spin and is usually as large or larger. The real moments on neptunium, and their order, may be quite different, or they may vanish.", "Neptunium has no stable isotope, so this crystal is radioactive.", "Its two gaps alone don't show whether spin–orbit coupling has inverted the bands.", "With spin–orbit coupling a gap in r²SCAN+rVV10 is usually too narrow, unless the bands are inverted, so it needn't be nearer the real one than the gap without.", "r²SCAN+rVV10 can choose the wrong magnetic order, or give one to a crystal that really has none."], "caution": "Some of these results are doubtful; see the notes after them.", "values": {"formation_energy_eV_per_atom": -2.0, "energy_above_hull_meV_per_atom": 68, "cohesive_energy_eV_per_atom": 5.27, "band_gap_eV": 0.34, "gap_is_direct": true, "least_direct_gap_eV": 0.34, "density_g_per_cm3": 4.98, "volume_Å3_per_atom": 25.05, "magnetic_order": "ferromagnetic", "kind_of_order_is_decided_in_this_method": true, "net_moment_μB_per_formula_unit": 3.0, "formation_energy_with_spin_orbit_eV_per_atom": -2.002, "band_gap_with_spin_orbit_eV": 0.18, "dimensions_of_bonding": 3, "is_polar": false, "nearest_neighbours_Å": {"Ti–S": 2.4, "Np–S": 2.61, "Ba–S": 3.54}, "neighbours": {"Ba": "12 S at 3.54 Å [BaS₁₂ cuboctahedron]", "Np": "6 S at 2.61 Å [NpS₆ octahedron]", "Ti": "6 S at 2.40 Å [TiS₆ octahedron]", "S": "1 Ti at 2.40 Å, 1 Np at 2.61 Å and 4 Ba at 3.54 Å"}, "lowest_mixture_of_other_formulas": [{"formula": "BaNpS3", "space_group": "Pnma", "share_of_atoms": 0.5, "formation_energy_eV_per_atom": -2.157, "structure_is_by_analogy": true}, {"formula": "BaTiS3", "space_group": "Cc", "share_of_atoms": 0.5, "formation_energy_eV_per_atom": -1.979, "structure_is_from": "Alexandria"}], "energy_above_that_mixture_meV_per_atom": 68}, "structure": {"cell": {"a": 10.007}, "sites": [["Ba", "8c", 0.25, 0.25, 0.25], ["Np", "4a", 0, 0, 0], ["Ti", "4b", 0.5, 0.5, 0.5], ["S", "24e", 0.2603, 0, 0]], "relaxed_in": "r²SCAN+rVV10", "before_relaxation": {"source": "a calculated one from the Alexandria database", "space_group": "Fm-3m", "cell": {"a": 10.014}, "sites": [["Ba", "8c", 0.25, 0.25, 0.25], ["Np", "4a", 0, 0, 0], ["Ti", "4b", 0.5, 0.5, 0.5], ["S", "24e", 0.2577, 0, 0]]}}, "notes_on_the_results": {"notes": ["Through its 12 S, Ba shares faces with 6 Ba, 4 Np and 4 Ti, and corners with 12 Ba. Through its 6 S, Np shares faces with 8 Ba, and corners with 6 Ti. Through its 6 S, Ti shares faces with 8 Ba, and corners with 6 Np.", "A distortion to a lower symmetry shifts atoms by up to 0.01 Å, which is averaged out in the structure that is given.", "The band gap is direct, at Γ. Both edges of the gap belong to the majority spin. r²SCAN puts the filled 5f levels of neptunium too high and the empty ones too low, so the real gap may be much wider than r²SCAN's."]}, "run_times": {"relaxation_and_ground_state": ["The learned potential PET-OMat, first guess at the structure, which DFT may not use (10 atoms): 11 s on 4 vCPUs (AMD EPYC).", "r²SCAN+rVV10 single point, 11 runs (10 atoms): from 11 s (5×5×5 k-mesh, light settings) to 60 s (4×4×4 k-mesh, spin-polarised, light settings) on 4 vCPUs, summing to 6.6 min.", "r²SCAN+rVV10 single point, 7 runs (spin-polarised): from 24 s (20 atoms, 64 k-points, light settings) to 98 s (20 atoms, 81 k-points) on 16 vCPUs (Intel Xeon), summing to 5.9 min.", "r²SCAN+rVV10 relaxation, 3 runs (spin-polarised): from 36 s (10 atoms, 6×6×6 k-mesh, 4 steps) to 2.7 min (10 atoms, 80 k-points, 9 steps) on 16 vCPUs (Intel Xeon), summing to 5.5 min.", "r²SCAN+rVV10 single point with band energies, 2 runs (10 atoms, 196 k-points, spin-polarised): 49 s (bands at 3 k-points) and 51 s (bands at 65 k-points) on 16 vCPUs (Intel Xeon).", "r²SCAN+rVV10 single point with band energies (10 atoms, 4×4×4 k-mesh, bands at 11 k-points, spin-polarised): 78 s on 4 vCPUs (Intel Xeon).", "r²SCAN+rVV10+SOC single point with band energies, 2 runs (10 atoms, 4×4×4 k-mesh): 8.2 min (bands at 11 k-points) and 13 min (with a search for the band edges over many further k-points) on 16 vCPUs (Intel Xeon).", "Together these used 9.6 vCPU-hours."]}}